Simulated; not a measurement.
{"formula": "Ga2AlTe3", "space_group": "C2/m", "property": "effective masses", "method": {"name": "r²SCAN+rVV10 without spin–orbit coupling or phonons, as the bare bands' conductivity masses, averaged over each edge's carriers at 300 K", "program": "The DFT code and BoltzTraP2 26.3.1", "known_error": "In our tests against HSE06 with spin–orbit coupling, r²SCAN's mean masses were 8% off for the electrons of 12 semiconductors and 13% off for the holes of nine, which were mostly too light."}, "notes": ["A carrier's mass is the harmonic mean over directions.", "The distance to the next band is the least at one k-point, among the states within 0.1 eV of the edge.", "Spin–orbit coupling on its heavy atoms can change the masses markedly.", "Coordinates of k are in the reciprocal axes of the conventional cell.", "The remaining notes are on the crystal's structure and ground state.", "The gap in r²SCAN+rVV10 is typically 20 to 30% too narrow, by our tests."], "caution": "The crystal's structure or ground state is in some doubt; see the notes after the results.", "values": {"electron_mass_mₑ": 0.32, "electron_masses_by_direction_mₑ": {"along b": 0.21, "at 5° from a": 0.37, "at 5° from the normal to the ab plane": 0.51}, "electron_mass_within_layers_mₑ": 0.29, "electron_density_of_states_mass_mₑ": 0.85, "effective_density_of_conduction_states_at_300_K_per_cm3": 2e+19, "conduction_bottom_at": "near k = (1.01, 0, −0.41)", "distance_to_the_next_conduction_band_eV": 0.03, "hole_mass_mₑ": 0.6, "hole_masses_by_direction_mₑ": {"at 2° from a": 0.27, "along b": 0.97, "at 2° from the normal to the ab plane": 4.0}, "hole_mass_within_layers_mₑ": 0.95, "hole_density_of_states_mass_mₑ": 1.1, "effective_density_of_valence_states_at_300_K_per_cm3": 2.7e+19, "valence_top_at": "zone-boundary point k = (1, 0, −0.5)", "distance_to_the_next_valence_band_eV": 0.13}, "structure": {"cell": {"a": 17.677, "b": 4.084, "c": 10.559, "beta": 104.22}, "sites": [["Ga", "4i", 0.1392, 0, 0.4196], ["Ga", "4i", 0.2412, 0, 0.3027], ["Al", "4i", 0.4349, 0, 0.9146], ["Te", "4i", 0.1576, 0, 0.0552], ["Te", "4i", 0.1597, 0, 0.6764], ["Te", "4i", 0.4568, 0, 0.6706]], "relaxed_in": "r²SCAN+rVV10", "starting_structure": "a calculated one from the Open Quantum Materials Database"}, "ground_state": {"method": "r²SCAN+rVV10", "program": "dft", "energy_above_hull_meV_per_atom": 11, "magnetic_order": "none"}, "notes_on_the_results": {"notes": ["The conduction band comes within 0.02 eV of its bottom at the zone-boundary point k = (1, 0, −0.5) too.", "The remaining notes are on the crystal's structure and ground state.", "The crystal lies 11 meV per atom above another structure of this formula, one from OQMD in space group C2/m too but with its atoms arranged differently."]}, "run_times": {"this_property": ["r²SCAN+rVV10 single point with band energies, 6 runs (12 atoms, 36 k-points): from 6 s (bands at 43 k-points) to 24 s (bands at 320 k-points) on 16 vCPUs (AMD EPYC), summing to 1.7 min.", "r²SCAN+rVV10 single point with band energies (12 atoms, 36 k-points, bands at 1 k-point): 9 s on 4 vCPUs (AMD EPYC).", "BoltzTraP2, band interpolation and Boltzmann transport (12 atoms, 5 bands, 776 irreducible k-points): 31 s on 4 vCPUs (AMD EPYC).", "Together these used 29 vCPU-minutes."]}}